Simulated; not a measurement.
{"formula": "HgCdZnF6", "space_group": "P-31c", "property": "refractive index and optical absorption", "method": {"name": "r²SCAN by independent particles, moved to HSE06's gap, without excitons, local fields, phonons or spin–orbit coupling", "program": "dft", "known_error": "In our tests on 54 crystals with direct gaps over 1.2 eV, it missed the refractive index measured below the gap by 3% on average, while Abbe numbers were about a quarter too high, and absorption near the edge was often only half the measured."}, "notes": ["If p, d or f levels of Hg form a band edge, spin–orbit coupling mixes them, which can brighten a weak or forbidden transition, though not one that parity forbids, and can shrink the spread between polarisations.", "The onsets rest on HSE06's gap, which is too narrow in such halides, and leave out excitons, which lower a real edge and so take back part of that error. In our tests on five, that gap lay from 1.5 eV under the measured edge of absorption to 0.3 above it.", "The remaining notes are on the crystal's structure and ground state.", "The gap of a halide in r²SCAN is typically 25 to 35% too narrow, by our tests.", "With spin–orbit coupling a gap in r²SCAN is usually too narrow, so it needn't be nearer the real one than the gap without."], "caution": "Some of these results are doubtful; see the notes after them.", "structure": {"cell": {"a": 5.623, "c": 9.17}, "sites": [["Hg", "2c", "1/3", "2/3", 0.25], ["Cd", "2b", 0, 0, 0], ["Zn", "2d", "2/3", "1/3", 0.25], ["F", "12i", 0.0378, 0.3564, 0.6295]], "relaxed_in": "r²SCAN", "starting_structure": "a calculated one from the Alexandria database"}, "values": {"refractive_index_at_long_wavelengths": 1.6, "electronic_permittivity": 2.57, "refractive_index_at_589_nm": 1.62, "refractive_index_at_589_nm_by_polarisation": {"across c": 1.64, "along c": 1.59}, "birefringence_at_long_wavelengths": 0.043, "birefringence_at_589_nm": 0.046, "abbe_number": 46, "onset_of_direct_absorption_at_1_per_μm_eV": 4.87, "onset_above_band_gap_eV": 0.81, "onset_of_direct_absorption_at_10_per_μm_eV": 5.96, "direct_absorption_at_589_nm_per_μm": 0, "efficiency_of_an_ideal_solar_cell_0.5_μm_thick_by_direct_absorption_percent": 0.0}, "ground_state": {"method": "r²SCAN", "program": "dft", "energy_above_hull_meV_per_atom": 53, "magnetic_order": "none"}, "notes_on_the_results": {"notes": ["Every transition is moved up by 1.46 eV, which makes the least direct gap 4.06 eV, as in HSE06. That is also its band gap.", "The transition across r²SCAN's least direct gap, at Γ, is forbidden or nearly so: its Kane energy 2|p|²/m is under 0.01 eV. The first transition at that point whose mean Kane energy is 1 eV or more lies 1.93 eV higher.", "Direct absorption that is under 1 per μm, but can still matter in a thick piece, begins at the least direct gap of 4.06 eV.", "Some polarisation reaches 1 per μm at 4.70 eV, and at 5.13 eV all of them do, a spread of 0.43 eV. By axis, it is first reached at 4.70 eV across c and 5.13 eV along c.", "Up to 11 eV, the mean ε₂, smoothed by 0.1 eV, has peaks of 1.6 at 7.4 eV, 2.0 at 8.3 eV and 1.2 at 9.5 eV.", "Spin–orbit coupling, which is left out, narrows the least direct gap by 0.16 eV, and may move the onsets by as much."]}, "run_times": {"this_property": ["HSE06 single point with band energies (18 atoms, 48 k-points, bands at 2 k-points): 42 s on 16 vCPUs (Intel Xeon).", "r²SCAN single point with independent-particle optics (18 atoms, 75 k-points, 149 bands, k·p interpolation between the k-points): 38 s on 4 vCPUs (AMD EPYC).", "r²SCAN single point with independent-particle optics (18 atoms, 75 k-points, 1 k-point for the optics, 29 empty bands): 10 s on 4 vCPUs (AMD EPYC).", "Together these used 14 vCPU-minutes."]}}